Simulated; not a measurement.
{"material": "C2/m TaSb₂(10-1) on P6₃/mmc CuS(0001)", "family": "joints between two conductors", "design": {"substrate": "CuS", "film": "TaSb2", "fit": 1}, "method": "One abrupt interface between two stoichiometric slabs in vacuum, at 0 K, with the film strained to the substrate. Indices are on the axes of each space group's standard setting. Each crystal was relaxed beforehand in r²SCAN+rVV10 in VASP. The learned potential PET-MAD ranked its faces and endings, and with D3 chose the arrangement, and but for magnetic metals and some other magnets set the film's thinning and inner displacements and each slab's far face, which DFT holds as they are. r²SCAN+rVV10 in our DFT code (PAW, 480 eV, dipole correction) relaxed up to 6 Å on each side of the interface, and the same atoms of each slab alone, for up to three pairs of endings. The values are those of the pair whose joined cell has the lowest energy in that DFT, once their unlike far faces are allowed for. The joined cells have the same atoms, and what one far face costs more than another is taken from single points of the same method, on slabs as wide as one repeat of the ending, which have those far faces, as the potential relaxed them, under the same top.", "check_against_measurements": {"summary": "The works were compared with published values for 30 pairs. The 6 pairs of solid elements, whose values rest on estimated surface energies, were 0.27 J/m² off (root mean square), but the 24 of a metal on a carbide, nitride or boride, mostly measured as liquid drops and then raised by 28% (the median by which the solid metals' calculated surface energies exceed their liquids' measured surface tensions), were 1.3 J/m² too high on average, and their differences hardly beat predicting none (1.15 against 1.26 J/m²). The work functions of 41 faces, nearly all of elements, were 0.31 eV off, and 0.11 eV too low on average. Works between other compounds, and the distance, are unchecked. About a fifth of the library was added after this comparison: most of its magnets, ordered alloys and semimetals, every crystal of over 24 atoms, and those with Pr, Nd or a noble gas.", "properties": {"work of separation": {"bar": "missed, with an error in a change of 1.18 J/m², against a bar of 0.45 and 1.44 for predicting no change", "least_change_taken_as_resolved": "1.45 J/m²"}, "contact potential": {"bar": "missed, with an error in a change of 0.41 eV, against a bar of 0.30 and 0.82 for predicting no change", "least_change_taken_as_resolved": "0.45 eV"}}}, "warnings": ["Nothing tests how far the two crystals would react in time, or whether this interface could be grown. Other faces, endings or oxygen contents can give very different values."], "caution": "Some of these results are doubtful; see the notes after them.", "substrate": {"formula": "CuS", "space_group": "P6_3/mmc", "lattice_lengths_A": [3.755, 3.755, 16.253], "face": "(0001)", "cells_in_the_ending": 1, "outer_planes_before_relaxing": "CuS, Cu at 2.3 Å", "on_the_relaxed_bare_face": "each element's outermost atom lies at a depth of 0.0 Å for S and 0.0 Å for Cu", "bare_work_function_eV": 5.63}, "film": {"formula": "TaSb2", "space_group": "C2/m", "lattice_lengths_A": [10.245, 3.672, 8.328], "face": "(10-1)", "cells_in_the_ending": 1, "outer_planes_before_relaxing": "Sb, Sb at 0.7 Å, Ta at 1.3 Å, Ta at 1.9 Å", "on_the_relaxed_bare_face": "each element's outermost atom lies at a depth of 0.0 Å for Sb and 1.3 Å for Ta", "note": "The lattice lengths are the unstrained crystal's, and the bare levels the strained film's.", "bare_work_function_eV": 4.89}, "fit": "2 cells of TaSb₂(10-1) on 6 of CuS(0001), with [010] along [11-20], in 73.3 Å² and 108 atoms; the film is strained by +4.1% and +2.3% in the plane and −1.5% along its normal", "values": {"work_of_separation_J_per_m2": 0.53, "shortest_distance_across_A": 2.58, "contact_potential_eV": -0.75}, "standard_errors": {}, "definitions": {"work_of_separation_J_per_m2": "The energy to part the interface into two relaxed slabs, with the film still strained.", "shortest_distance_across_A": "The shortest distance between an atom of the substrate and one of the film.", "contact_potential_eV": "The film's work function less the substrate's, on the bare faces that join."}, "search": ["the learned potential PET-MAD, with D3's dispersion, relaxed 32 placings of 2 pairs of endings, and has a work of separation of 0.82 J/m² for this one", "CuS ends, before relaxing and in one cell of its face, in CuS, Cu at 2.3 Å", "TaSb₂ ends, before relaxing and in one cell of its face, in Sb, Sb at 0.7 Å, Ta at 1.3 Å, Ta at 1.9 Å"], "other_endings": ["in the same DFT with CuS ending in Cu, S at 0.7 Å, S at 2.8 Å, which ranks 0.22 J/m² behind: contact potential +1.12 eV and work of separation 0.90 J/m², with a bare work function of 3.77 eV for CuS and Sb–Cu nearest across (its joined cell's furthest atom, of Sb, moved 0.32 Å)"], "bonding": "shortest distance across 2.58 Å (Sb–Cu, the film's atom first); contacts within 1.17 times their covalent radii and 0.7 Å of both atoms' shortest: Sb–Cu 9.6 per nm² at 2.58–2.82 Å, Sb–S 2.7 per nm² at 2.66–2.80 Å, Ta–Cu 2.7 per nm² at 2.88–3.00 Å", "structure": {"cell_A": [[3.755, 0.0, 0.0], [0.0, 19.511, 0.0], [0.0, 0.0, 40.32]], "symbols": "Cu S S Cu Cu S Cu S S Cu Cu S Cu S S Cu Cu S Cu S S Cu Cu S Cu S S Cu Cu S Cu S S Cu Cu S Cu S S Cu Cu S Cu S S Cu Cu S Cu S S Cu Cu S Cu S S Cu Cu S Cu S S Cu Cu S Cu S S Cu Cu S Sb Sb Ta Ta Sb Sb Sb Sb Ta Ta Sb Sb Sb Sb Ta Ta Sb Sb Sb Sb Ta Ta Sb Sb Sb Sb Ta Ta Sb Sb Sb Sb Ta Ta Sb Sb", "substrate_atoms": 72, "positions_from_the_learned_potential_A": [[3.73, 2.16, 6.96], [3.73, 19.5, 7.15], [3.73, 0.0, 9.34], [1.85, 1.08, 10.03], [3.76, 2.17, 12.34], [1.88, 1.08, 12.34], [1.88, 1.08, 14.66], [0.0, 0.0, 15.35], [3.72, 19.48, 17.46], [3.7, 2.16, 18.03], [1.87, 1.07, 20.68], [3.75, 2.17, 20.26], [1.85, 5.41, 6.96], [1.85, 3.24, 7.15], [1.85, 3.25, 9.34], [3.73, 4.34, 10.03], [1.88, 5.42, 12.34], [3.76, 4.34, 12.34], [3.76, 4.34, 14.66], [1.88, 3.25, 15.35], [1.83, 3.28, 17.45], [1.85, 5.44, 18.16], [3.73, 4.33, 21.02], [1.82, 5.36, 20.43], [3.73, 8.66, 6.96], [3.73, 6.49, 7.15], [3.73, 6.5, 9.34], [1.85, 7.59, 10.03], [3.76, 8.67, 12.34], [1.88, 7.59, 12.34], [1.88, 7.59, 14.66], [0.0, 6.5, 15.35], [3.73, 6.52, 17.46], [0.02, 8.67, 18.23], [2.06, 7.55, 20.84], [0.16, 8.67, 20.49], [1.85, 11.91, 6.96], [1.85, 9.74, 7.15], [1.85, 9.76, 9.34], [3.73, 10.84, 10.03], [1.88, 11.92, 12.34], [3.76, 10.84, 12.34], [3.76, 10.84, 14.66], [1.88, 9.76, 15.35], [1.9, 9.73, 17.46], [1.93, 11.91, 18.03], [3.71, 10.85, 20.58], [1.84, 12.0, 20.28], [3.73, 15.16, 6.96], [3.73, 12.99, 7.15], [3.73, 13.01, 9.34], [1.85, 14.09, 10.03], [3.76, 15.18, 12.34], [1.88, 14.09, 12.34], [1.88, 14.09, 14.66], [3.76, 13.01, 15.35], [0.04, 13.03, 17.45], [0.04, 15.19, 18.17], [1.98, 14.2, 21.27], [0.13, 15.11, 20.44], [1.85, 18.42, 6.96], [1.85, 16.25, 7.15], [1.85, 16.26, 9.34], [3.73, 17.34, 10.03], [1.88, 18.43, 12.34], [0.0, 17.34, 12.34], [0.0, 17.34, 14.66], [1.88, 16.26, 15.35], [1.91, 16.27, 17.47], [1.84, 18.42, 18.24], [3.51, 17.27, 20.86], [1.66, 18.41, 20.5], [2.68, 10.03, 33.36], [2.68, 6.24, 32.82], [0.81, 8.17, 31.97], [0.8, 11.22, 31.46], [2.68, 3.76, 31.19], [2.68, 9.46, 30.16], [0.8, 6.62, 29.59], [0.81, 12.39, 28.87], [2.68, 4.75, 28.33], [2.68, 7.88, 27.64], [0.81, 10.03, 27.19], [0.8, 6.0, 26.4], [2.68, 3.28, 25.85], [2.7, 8.95, 24.88], [0.82, 11.19, 24.65], [0.77, 4.48, 23.92], [2.66, 6.49, 23.16], [2.69, 12.18, 22.8], [2.68, 0.27, 33.36], [2.68, 15.99, 32.82], [0.81, 17.93, 31.97], [0.8, 1.46, 31.46], [2.68, 13.52, 31.19], [2.68, 19.21, 30.16], [0.8, 16.37, 29.59], [0.81, 2.63, 28.87], [2.68, 14.51, 28.33], [2.68, 17.63, 27.63], [0.79, 0.27, 27.19], [0.81, 15.74, 26.39], [2.68, 13.04, 25.85], [2.67, 18.73, 24.87], [0.79, 1.45, 24.64], [0.82, 14.21, 23.89], [2.7, 16.23, 23.17], [2.68, 2.53, 22.8]], "relaxed_positions_A": [[3.73, 2.16, 6.96], [3.73, 19.5, 7.15], [3.73, 0.0, 9.34], [1.85, 1.08, 10.03], [3.76, 2.17, 12.34], [1.88, 1.08, 12.34], [1.88, 1.08, 14.66], [0.0, 0.0, 15.35], [3.74, 19.48, 17.46], [3.71, 2.16, 18.03], [1.86, 1.05, 20.71], [3.74, 2.15, 20.26], [1.85, 5.41, 6.96], [1.85, 3.24, 7.15], [1.85, 3.25, 9.34], [3.73, 4.34, 10.03], [1.88, 5.42, 12.34], [3.76, 4.34, 12.34], [3.76, 4.34, 14.66], [1.88, 3.25, 15.35], [1.83, 3.27, 17.45], [1.84, 5.43, 18.14], [3.72, 4.33, 21.05], [1.8, 5.34, 20.39], [3.73, 8.66, 6.96], [3.73, 6.49, 7.15], [3.73, 6.5, 9.34], [1.85, 7.59, 10.03], [3.76, 8.67, 12.34], [1.88, 7.59, 12.34], [1.88, 7.59, 14.66], [0.0, 6.5, 15.35], [3.72, 6.52, 17.47], [0.01, 8.67, 18.24], [2.09, 7.51, 20.8], [0.18, 8.67, 20.51], [1.85, 11.91, 6.96], [1.85, 9.74, 7.15], [1.85, 9.76, 9.34], [3.73, 10.84, 10.03], [1.88, 11.92, 12.34], [3.76, 10.84, 12.34], [3.76, 10.84, 14.66], [1.88, 9.76, 15.35], [1.89, 9.73, 17.47], [1.94, 11.91, 18.01], [3.73, 10.84, 20.6], [1.85, 11.99, 20.27], [3.73, 15.16, 6.96], [3.73, 12.99, 7.15], [3.73, 13.01, 9.34], [1.85, 14.09, 10.03], [3.76, 15.18, 12.34], [1.88, 14.09, 12.34], [1.88, 14.09, 14.66], [3.76, 13.01, 15.35], [0.05, 13.03, 17.45], [0.05, 15.18, 18.16], [2.04, 14.21, 21.31], [0.18, 15.09, 20.41], [1.85, 18.42, 6.96], [1.85, 16.25, 7.15], [1.85, 16.26, 9.34], [3.73, 17.34, 10.03], [1.88, 18.43, 12.34], [0.0, 17.34, 12.34], [0.0, 17.34, 14.66], [1.88, 16.26, 15.35], [1.92, 16.27, 17.47], [1.86, 18.42, 18.24], [3.48, 17.23, 20.81], [1.65, 18.4, 20.5], [2.66, 10.06, 33.39], [2.66, 6.28, 32.85], [0.79, 8.21, 32.0], [0.78, 11.26, 31.49], [2.66, 3.8, 31.22], [2.66, 9.49, 30.2], [0.78, 6.66, 29.62], [0.79, 12.42, 28.9], [2.66, 4.79, 28.36], [2.66, 7.91, 27.67], [0.78, 10.06, 27.2], [0.78, 6.01, 26.43], [2.67, 3.27, 25.85], [2.65, 8.93, 24.87], [0.77, 11.16, 24.62], [0.78, 4.47, 23.94], [2.71, 6.48, 23.16], [2.66, 12.19, 22.8], [2.66, 0.31, 33.39], [2.66, 16.03, 32.85], [0.79, 17.97, 32.0], [0.78, 1.5, 31.49], [2.66, 13.55, 31.22], [2.66, 19.25, 30.2], [0.78, 16.41, 29.62], [0.79, 2.67, 28.9], [2.66, 14.55, 28.36], [2.67, 17.67, 27.66], [0.79, 0.3, 27.19], [0.79, 15.75, 26.42], [2.65, 13.03, 25.83], [2.68, 18.71, 24.87], [0.8, 1.42, 24.61], [0.78, 14.21, 23.9], [2.64, 16.24, 23.17], [2.66, 2.57, 22.81]], "largest_force_eV_per_A": 0.028}, "notes_on_the_results": {"warnings": ["TaSb₂ has few states at its Fermi level, which its faces, strain or doping can therefore move, and it's calculated without spin–orbit coupling.", "The comparison with measurements ranked the pairs of endings by their works of separation less the learned potential's costs of cutting their faces, and wasn't repeated with this ranking."]}, "run_times": ["structure search with the learned potential PET-MAD and D3 (108 atoms): 156 s on 16 vCPUs (Intel Xeon).", "r²SCAN+rVV10 relaxation of a slab in our DFT code, 5 runs (36 to 108 atoms): 70 to 362 s each on 16 vCPUs (AMD EPYC).", "r²SCAN+rVV10 single point of a slab in our DFT code, 2 runs (108 atoms): 358 to 491 s each on 60 vCPUs (AMD EPYC).", "r²SCAN+rVV10 single point of a slab in our DFT code, 3 runs (36 to 72 atoms): 63 to 222 s each on 16 vCPUs (AMD EPYC).", "r²SCAN+rVV10 single points of two or three slabs that differ in their far faces, for the ranking, in our DFT code (12 to 24 atoms): 168 s on 16 vCPUs (Intel Xeon)."]}